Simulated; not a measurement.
{"formula": "ScFe6Ge6", "space_group": "P6/mmm", "property": "surface energy and work function", "of": {"face": "(1 0 -1 1)", "termination": "2 Ge, with 3 Fe at 0.34 Å beneath it as cut"}, "method": {"name": "r²SCAN on a slab", "program": "dft", "known_error": "In our r²SCAN tests on four faces of Fe and Ni, work functions were 0.25 to 1.0 eV too low, and Fe's mean surface energy matched measurement; other magnets' are untested."}, "notes": ["The slab was started in the crystal's magnetic order, and no other was tried at the face.", "The surface stress is rough: in our test on one face of a metal, it went from 0.8 to 1.9 N/m with the mesh and the thickness.", "The moments are sizes, for each element's outermost atoms, however deep those lie. Each is within a sphere whose radius is about 0.4 of its atom's shortest bond, so a change in that bond at the face changes the value by that alone.", "The slab is bare and stoichiometric. A learned potential (PET-OMat) chose its cut and starting positions, from which r²SCAN relaxed it. A reconstruction may have been missed, and no other thickness was tried.", "The remaining notes are on the crystal's structure and ground state.", "r²SCAN can give a metal moments that are too large, or that the real one lacks, and can choose the wrong order."], "values": {"surface_energy_J_per_m2": 1.46, "work_function_eV": 4.61, "tensile_surface_stress_averaged_over_directions_N_per_m": 2.1, "outer_atoms_move_out_from_slab_middle_A": {"Ge": 0.01}, "moment_within_spheres_of_topmost_atoms_μB": {"Fe": 2.81}, "their_moment_within_spheres_in_the_crystal_μB": {"Fe": 2.51}}, "structure": {"cell": {"a": 5.065, "c": 8.101}, "sites": [["Sc", "1a", 0, 0, 0], ["Fe", "6i", 0.5, 0, 0.2491], ["Ge", "2c", "1/3", "2/3", 0], ["Ge", "2d", "1/3", "2/3", 0.5], ["Ge", "2e", 0, 0, 0.3414]], "relaxed_in": "r²SCAN", "starting_structure": "a calculated one from the Materials Project", "slab": {"atoms": 39, "thickness_A": 11.6, "surface_cell": {"a": 5.06, "b": 9.55, "gamma": 74.6}}}, "ground_state": {"method": "r²SCAN", "program": "dft", "energy_above_hull_meV_per_atom": 0, "magnetic_order": "antiferromagnetic"}, "notes_on_the_results": {"notes": ["The cut breaks 21.4 Fe–Ge (2.49 to 2.64 Å), 8.6 Fe–Fe (2.53 Å), 8.6 Sc–Fe (3.24 Å), 4.3 Sc–Ge (2.92 Å) and 2.1 Ge–Ge (2.57 Å) bonds per nm², for the two new faces together.", "Another cut of this face gives 1.59 J/m²."]}, "run_times": {"this_property": ["The learned potential PET-OMat, first guess at the structure, which DFT may not use (13 atoms): 7 s on 4 vCPUs (Intel Xeon).", "The learned potential PET-OMat, screening and relaxations of candidate slabs, 3 runs (at most 96 atoms): from 74 s (1 face) to 2.9 min (12 faces) on 16 vCPUs (AMD EPYC), summing to 5.6 min.", "r²SCAN relaxation in a fixed cell, 4 runs (spin-polarised, cell with vacuum): from 40 s (26 atoms, 64 k-points, 5 steps) to 7.1 min (39 atoms, 32 k-points, 8 steps) on 16 vCPUs (AMD EPYC), summing to 15 min.", "r²SCAN single point, 3 runs (spin-polarised): from 65 s (13 atoms, 968 k-points) to 3.8 min (13 atoms, 1,155 k-points) on 4 vCPUs (AMD EPYC 9R45), summing to 6.0 min.", "r²SCAN single point, 5 runs (spin-polarised): from 2.5 min (39 atoms, 66 k-points, cell with vacuum) to 3.6 min (13 atoms, 1,122 k-points) on 16 vCPUs, summing to 16 min.", "r²SCAN relaxation in a fixed cell (78 atoms, 16 k-points, spin-polarised, cell with vacuum, 6 steps): 7.6 min on 16 vCPUs (AMD EPYC).", "r²SCAN single point, 2 runs (spin-polarised): 5.3 min (26 atoms, 612 k-points) and 8.8 min (78 atoms, 36 k-points, cell with vacuum) on 16 vCPUs (AMD EPYC).", "Together these used 16 vCPU-hours.", "These runs were for 5 cuts of its faces together."]}}